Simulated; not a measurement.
{"formula": "LaPdAl", "space_group": "Pnma", "property": "orbital make-up of the electronic states", "method": {"name": "r²SCAN, with Löwdin's projections of the states", "program": "our DFT code", "known_error": "In our tests on 61 crystals, our DFT code and VASP agreed within 0.05 eV on a centre and 1 point on a share nine times in ten, but another choice of orbitals often changes a share by 10 to 60% of itself, and typically moves a centre by 0.1 eV, or by 0.3 for an early metal's d and 0.7 for a metal's p."}, "notes": ["Our DFT code projects the states on free atoms' orbitals, made orthogonal by Löwdin's method, and our own script averages over energy, so counts and shares are approximate.", "A shell's centre is the mean energy of the middle 80% of its filled states, over all its element's atoms, and its marks are the means around their 10% and 90% points. Its count includes its share of the bonds, so a formally empty shell has one too.", "Energies are from the Fermi level, and states are counted down to −12 eV, or −17 for La 5d and Al 3p. A shell may have gaps between its marks, so its centre is a mean and needn't be a level. Weight in a distant band can pull a mark far out, and the centre too.", "Densities of states are of both spins, and are converged to about 5%, except beside narrow peaks and in dips. Those at the Fermi level are averaged over about 0.1 eV, so beside a steep edge they take in its tail.", "The rest of the states lies in shells that aren't named, such as most elements' outer s, or in no orbital, as between the atoms. Most metals' empty p shells aren't projected on, so their neighbours' counts and shares take in part of that weight.", "The d shell of La is wide enough to take in part of the neighbours' states, so its weight in the filled states and at the Fermi level can be too high.", "The f shell of La is empty in the free atom, so its count is mixed in from other states, and its weight in the filled states and at the Fermi level depends much on the projection."], "values": {"filled_shells": {"La 5d": {"electrons_per_atom": 2.2, "centre_eV": -2.43, "lower_mark_eV": -5.4, "upper_mark_eV": -0.5}, "La 4f": {"electrons_per_atom": 0.2, "centre_eV": -2.08, "lower_mark_eV": -4.3, "upper_mark_eV": -0.4}, "Pd 4d": {"electrons_per_atom": 9.2, "centre_eV": -3.75, "lower_mark_eV": -4.6, "upper_mark_eV": -2.8}, "Al 3p": {"electrons_per_atom": 2.1, "centre_eV": -2.43, "lower_mark_eV": -4.9, "upper_mark_eV": -0.6}}, "states_at_the_fermi_level_per_eV_per_atom": 0.3, "mean_states_per_eV_per_atom_in_ranges_from_the_fermi_level": {"−1.5 to 0 eV": 0.52, "−0.3 to 0 eV": 0.27, "0 to 0.3 eV": 0.46, "0 to 1.5 eV": 0.8}, "shares_at_the_fermi_level_percent": {"La 5d": 48, "Al 3p": 25, "Pd 4d": 9, "La 4f": 6, "the rest": 13}, "states_at_the_fermi_level_per_eV_per_atom_of_its_element": {"La 5d": 0.43, "La 4f": 0.052, "Pd 4d": 0.078, "Al 3p": 0.23}}, "structure": {"cell": {"a": 7.286, "b": 4.616, "c": 7.846}, "sites": [["La", "4c", 0.0452, 0.25, 0.1719], ["Pd", "4c", 0.2853, 0.25, 0.8805], ["Al", "4c", 0.1358, 0.25, 0.5645]], "relaxed_in": "r²SCAN", "starting_structure": "a calculated one from the Open Quantum Materials Database"}, "ground_state": {"method": "r²SCAN", "program": "our DFT code", "energy_above_hull_meV_per_atom": 0, "magnetic_order": "none"}, "notes_on_the_results": {"notes": ["Within 1.5 eV of the Fermi level the density of states, per eV and atom and averaged over about 0.1 eV, is highest (1.02) at the upper end of that range. Within 1.5 eV of the Fermi level it is lowest (0.27) at −0.15 eV."]}, "run_times": {"this_property": ["Our DFT code, r²SCAN single point with density of states (12 atoms, 200 k-points, 1,134-point k-mesh for the density of states): 30 s on 16 vCPUs (AMD EPYC)."]}}